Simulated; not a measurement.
{"formula": "Ta3W13", "space_group": "Amm2", "property": "relaxed structure and formation energy", "method": {"name": "r²SCAN", "program": "dft", "known_error": "On alloys and other crystals with few anions or none in our tests, it missed measured formation enthalpies by 0.05 eV per atom and volumes by 1.5% on average. Its competing phases and elements may have used any of our builds. Put on one zero, their energies agreed within 0.13 meV per atom in nine of ten, but about one magnetic run in fifty ended in another state."}, "notes": ["A learned potential took the relaxation's first steps, and DFT finished it. No distortion of lower symmetry was looked for, except any that an order of spins or orbitals brings, so the crystal may be unstable against one.", "The values with spin–orbit coupling rest on a further run, with no atom moved. All the others leave it out.", "The hull is built from a list of measured and predicted phases of these elements, in the same method. Most of those were relaxed by a learned potential and then loosely by DFT, which in a few left the potential's cell as it was.", "In our tests the cohesive energies of 22 transition metals missed by 0.4 eV per atom on average, and a compound carries its elements' errors in proportion.", "The states at the Fermi level are averaged over about 0.1 eV.", "A label such as Ta1 counts that element's sites, in the structure's order.", "The formation energy is relative to bcc Ta and bcc W.", "Our list of phases has no other structure of this formula, so none was compared."], "values": {"formation_energy_eV_per_atom": -0.07, "energy_above_hull_meV_per_atom": 11, "cohesive_energy_eV_per_atom": 8.04, "band_gap_eV": 0.0, "states_at_fermi_level_per_eV_per_atom": 0.34, "unenhanced_sommerfeld_coefficient_mJ_per_K2_per_mol_of_atoms": 0.81, "density_g_per_cm3": 18.78, "volume_Å3_per_atom": 16.21, "magnetic_order": "none", "formation_energy_with_spin_orbit_eV_per_atom": -0.07, "band_gap_with_spin_orbit_eV": 0.0, "states_at_fermi_level_with_spin_orbit_per_eV_per_atom": 0.32, "dimensions_of_bonding": 3, "is_polar": true, "nearest_neighbours_Å": {"W–W": 2.73, "Ta–W": 2.76}, "neighbours": {"Ta1": "12 W (6 at 2.76 to 2.77 and 6 at 3.16 to 3.22 Å) and 2 Ta at 2.80 Å", "Ta2": "11 W (7 at 2.77 to 2.78 and 4 at 3.17 to 3.21 Å) and 3 Ta (1 at 2.80, 1 at 3.17 and 1 at 3.20 Å)", "W1, W3 and W6": "12 W (6 at 2.73 to 2.76 and 6 at 3.16 to 3.22 Å) and 2 Ta at 2.77 to 2.78 Å", "W2 and W5": "10 W (6 at 2.75 to 2.77 and 4 at 3.16 to 3.22 Å) and 4 Ta (2 at 2.78 and 2 at 3.16 to 3.22 Å)", "W4": "13 W (7 at 2.73 to 2.75 and 6 at 3.17 to 3.20 Å) and 1 Ta at 2.76 Å", "W7": "11 W (7 at 2.75 to 2.77 and 4 at 3.17 to 3.20 Å) and 3 Ta (1 at 2.77, 1 at 3.17 and 1 at 3.21 Å)"}, "lowest_mixture_of_other_formulas": [{"formula": "TaW5", "space_group": "Cmmm", "share_of_atoms": 0.875, "formation_energy_eV_per_atom": -0.076, "structure_is_from": "Alexandria"}, {"formula": "TaW2", "space_group": "I4/mmm", "share_of_atoms": 0.125, "formation_energy_eV_per_atom": -0.119, "structure_is_from": "OQMD"}], "energy_above_that_mixture_meV_per_atom": 11}, "structure": {"cell": {"a": 6.374, "b": 9.018, "c": 9.025}, "sites": [["Ta", "2a", 0, 0, 0], ["Ta", "4c", 0.2514, 0, 0.2543], ["W", "2a", 0, 0, 0.5055], ["W", "2b", 0.5, 0, 0.0008], ["W", "2b", 0.5, 0, 0.5057], ["W", "4c", 0.2513, 0, 0.7515], ["W", "4d", 0, 0.2479, 0.753], ["W", "4e", 0.5, 0.2476, 0.7531], ["W", "8f", 0.2512, 0.249, 0.5028]], "relaxed_in": "r²SCAN", "before_relaxation": {"source": "a calculated one from the Alexandria database", "space_group": "Amm2", "cell": {"a": 6.413, "b": 9.066, "c": 9.071}, "sites": [["Ta", "2a", 0, 0, 0], ["Ta", "4c", 0.2514, 0, 0.2541], ["W", "2a", 0, 0, 0.5053], ["W", "2b", 0.5, 0, 0.0007], ["W", "2b", 0.5, 0, 0.5054], ["W", "4c", 0.2512, 0, 0.7514], ["W", "4d", 0, 0.2478, 0.7529], ["W", "4e", 0.5, 0.2477, 0.753], ["W", "8f", 0.2511, 0.249, 0.5027]]}}, "notes_on_the_results": {"notes": ["The relaxed crystal is itself among the listed phases, one from Alexandria.", "No lower state came from starting with parallel spins."]}, "run_times": {"relaxation_and_ground_state": ["The learned potential PET-MAD, first guess at the structure, which DFT may not use (16 atoms): 13 s on 4 vCPUs (AMD EPYC).", "r²SCAN single point, 2 runs (16 atoms): 16 s (32 k-points, spin-polarised) and 17 s (128 k-points, light settings) on 4 vCPUs.", "r²SCAN single point, 3 runs (16 atoms): from 15 s to 26 s (both of those: 128 k-points, spin-polarised, light settings) on 16 vCPUs, summing to 64 s.", "r²SCAN relaxation (16 atoms, 128 k-points, 5 steps): 74 s on 4 vCPUs (Intel Xeon Platinum 8488C).", "r²SCAN single point with band energies (16 atoms, 180 k-points, bands at 154 k-points): 4 s on one H100 GPU.", "r²SCAN single point with density of states (16 atoms, 108 k-points, 864-point k-mesh for the density of states): 51 s on 4 vCPUs (AMD EPYC 9R45).", "r²SCAN+SOC single point with density of states (16 atoms, 108 k-points, 864-point k-mesh for the density of states): 71 s on 16 vCPUs (AMD EPYC).", "Together these used 47 vCPU-minutes and 4 s of an H100."]}}